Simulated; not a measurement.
{"formula": "FrN4", "space_group": "P6/mmm", "property": "magnetic ground state among collinear orders", "method": {"name": "r²SCAN+rVV10", "program": "dft", "known_error": "On metals with no moment on V to Ni or in an f shell in our tests, it told rightly whether a magnet has a net moment or is an antiferromagnet in 4 of 7, gave moments to 7 of 18 that have no magnetic order, and made weak magnets' moments several times too large."}, "notes": ["The moments are spins alone, and a site's is that within a sphere whose radius is about 0.4 of its atom's shortest bond.", "The values with spin–orbit coupling rest on a further run, with no atom moved and the spins started along c. All the others leave it out.", "The polarisation is averaged over about 0.1 eV.", "Nearly all the compounds of Fr from which the hull is built are copies of like elements' compounds, so a missing competing phase is likelier than usual.", "r²SCAN makes azides too stable beside N₂. So an azide can seem stable though the real one would release energy by giving off N₂."], "caution": "Some of these results are doubtful; see the notes after them.", "values": {"magnetic_order": "ferromagnetic", "kind_of_order_is_decided_in_this_method": true, "net_moment_μB_per_formula_unit": 0.99, "magnetisation_T": 0.11, "site_moments_μB": {"N": 0.07}, "spin_polarisation_at_fermi_level_percent": 86, "with_spin_orbit": {"net_spin_moment_μB_per_formula_unit": 1.0}, "without_it_on_the_same_k_points": {"net_spin_moment_μB_per_formula_unit": 1.0}, "list_of_orders": [{"order": "parallel spins", "energy_meV_per_magnetic_atom": 0}, {"order": "no moments", "energy_meV_per_magnetic_atom": 13.4}]}, "structure": {"cell": {"a": 5.047, "c": 4.725}, "sites": [["Fr", "1a", 0, 0, 0], ["N", "4h", "1/3", "2/3", 0.3805]], "relaxed_in": "r²SCAN+rVV10", "starting_structure": "a guess, made by putting other elements into another crystal's structure, with its cell estimated from like compounds, by learned potentials and a fit to DFT's volumes"}, "ground_state": {"method": "r²SCAN+rVV10", "program": "dft", "energy_above_hull_meV_per_atom": 0}, "notes_on_the_results": {"notes": ["By their coarse meshes of k-points, the list's energies can be several meV off.", "The crystal's relaxation began in space group P2_1/c with 10 atoms in the primitive cell, and ended within 0.03 Å of the higher symmetry of space group P6/mmm.", "DFT often gives a metal weak moments that the real one lacks, so this one's may not be real.", "This is the lowest state found from seven collinear starts. The list's distances and energies, per N, are from rougher runs with fewer k-points, on the structure relaxed from parallel spins. With the two compared states relaxed and with the full k-points, the best other state lies 7.3 meV per N higher. Most of the moment lies outside the spheres of the atoms that count as magnetic, so these energies aren't couplings between those atoms' spins.", "The minority spin has a gap of 6.44 eV, with the Fermi level within 0.05 eV of its upper edge."]}}